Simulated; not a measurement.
{"material": "amorphous Ge₄₃Si₂₄Se₃₃", "nominal_atomic_percent": {"Ge": 43.0, "Se": 33.0, "Si": 24.0}, "how_its_cells_were_made": "A learned potential (a NEP) cooled 6 melts of about 100 atoms (starting temperature 1200 K) at 0.7 K/ps, under 0.3 GPa, and another, PET-MAD, annealed them. VASP, in r²SCAN+rVV10 without spin, then relaxed each glass's atoms and volume at 0 K. The melts were cooled under a load, which was chosen to bring six trial glasses near their measured densities. So fast a quench leaves more disorder than a real glass has, and the composition may really crystallise or unmix.", "cell": "Number 3 of 6. One cell's values scatter about the glass's.", "atoms_in_the_cell": {"Ge": 43, "Se": 33, "Si": 24}, "structure": {"method": "A learned potential's quench, last relaxed in r²SCAN+rVV10 by our DFT code.", "cubic_cell_side_angstrom": 13.445, "positions_angstrom": {"Ge": [[3.19, 9.95, 13.15], [0.21, 10.3, 5.4], [3.67, 7.11, 2.38], [12.41, 6.48, 3.84], [0.76, 10.23, 12.86], [10.26, 3.14, 0.29], [0.01, 9.78, 8.73], [11.07, 2.35, 11.1], [12.66, 1.14, 9.34], [4.51, 4.04, 6.34], [6.34, 10.37, 2.65], [11.0, 6.48, 13.15], [11.59, 7.66, 1.81], [3.78, 10.29, 10.79], [4.93, 6.42, 5.71], [7.94, 5.09, 7.12], [1.61, 1.93, 8.74], [6.3, 11.85, 8.99], [3.24, 9.02, 3.84], [6.74, 7.25, 7.15], [11.44, 2.71, 2.52], [5.02, 6.35, 12.71], [2.63, 6.94, 9.66], [6.12, 9.79, 10.34], [6.5, 10.87, 6.61], [8.65, 2.92, 10.39], [11.49, 11.27, 1.51], [7.33, 8.09, 2.54], [11.4, 11.32, 5.17], [8.05, 3.83, 12.79], [7.19, 9.95, 12.55], [2.07, 3.78, 6.99], [4.94, 10.8, 4.61], [12.44, 4.29, 12.71], [8.83, 3.16, 5.59], [2.73, 3.24, 2.82], [5.38, 10.91, 0.47], [2.07, 11.76, 6.65], [3.67, 12.78, 10.58], [1.07, 3.04, 4.83], [13.26, 8.89, 11.05], [6.99, 7.68, 0.09], [2.73, 7.62, 5.89]], "Se": [[13.01, 7.06, 7.57], [2.13, 5.6, 3.4], [7.92, 8.99, 6.08], [3.53, 9.57, 7.25], [7.94, 12.78, 5.94], [10.69, 10.64, 7.32], [8.65, 12.28, 9.74], [4.99, 3.95, 10.01], [7.3, 1.83, 8.64], [0.44, 0.68, 5.21], [5.64, 0.41, 11.5], [1.48, 2.42, 11.17], [2.9, 0.32, 0.68], [13.31, 1.52, 1.51], [8.15, 11.94, 2.56], [1.2, 10.27, 3.09], [5.0, 2.88, 4.24], [8.65, 4.43, 3.42], [3.5, 0.42, 8.46], [10.18, 0.73, 12.9], [3.43, 12.61, 4.7], [10.24, 0.99, 3.7], [9.85, 8.55, 9.99], [12.73, 12.24, 10.05], [4.19, 4.11, 0.04], [6.41, 1.16, 1.54], [1.23, 6.33, 13.38], [9.36, 5.03, 9.18], [12.78, 5.13, 10.33], [10.24, 10.47, 13.0], [10.44, 7.33, 5.07], [11.16, 3.98, 6.2], [10.76, 0.9, 7.43]], "Si": [[9.7, 8.43, 3.16], [5.73, 6.53, 3.42], [0.77, 6.71, 11.14], [6.43, 4.34, 2.95], [6.2, 3.74, 8.07], [4.79, 6.21, 10.33], [5.11, 13.29, 0.18], [12.39, 4.1, 4.33], [11.11, 8.58, 11.92], [8.63, 6.16, 12.71], [3.19, 7.57, 0.09], [9.39, 12.45, 7.65], [0.11, 7.87, 5.45], [6.44, 7.59, 9.5], [12.15, 13.32, 0.42], [0.13, 12.45, 12.2], [9.96, 10.77, 3.28], [8.46, 6.8, 10.45], [13.1, 9.55, 1.42], [1.71, 6.12, 7.6], [2.03, 0.34, 12.01], [2.34, 9.28, 9.23], [6.19, 3.36, 0.82], [11.66, 0.26, 5.35]]}}, "density": {"method": "The volume that VASP's r²SCAN+rVV10 gave after the learned potential's quench.", "known_error": "It was about 4% under the measured density in 32 chalcogenide glasses and films.", "g_per_cm3": 4.37}, "thermal_conductivity": {"method": "Calculated by the harmonic theory of Allen and Feldman, in r²SCAN+rVV10 without spin, by our plane-wave PAW DFT code. That relaxed the cell's atoms again at its volume, to 0.003 eV/Å, and found its force constants by perturbation theory, at 300 eV and Γ. They were interpolated to 4×4×4 wavevectors. The long-ranged forces of the Born charges are left out in this cell, where the filled and empty levels at that k-point, which may be a defect's, lie within 0.5 eV, and the levels there are smeared by 0.05 eV. A mode's diffusivity sums its couplings to the others by the heat flux, and we gave that sum's delta function a Gaussian's standard deviation of 0.55 meV, which is four spacings of the lower half of the modes. The modes have Bose–Einstein statistics, and the structure is frozen at every temperature. Anharmonicity, the long free paths of sound waves, any electrons' heat and a film's interfaces are left out.", "known_error": "It usually reads low, and it failed its check on changes. For about 35 chalcogenide glasses and films at room temperature, it gave a median of about 0.75 of the measured value, and 0.6 to 1.15 for eight in ten. Most bulk selenides read about 0.7, as did Ge₂Sb₂Te₅, the best-measured film, while one laboratory's films and two Te-rich glasses mostly read high. It followed the changes among bulk Ge–Ga–Se glasses, but among like tellurides it did worse than assuming none. Other temperatures are unchecked, and many such glasses soften or crystallise below 600 K.", "at_300_k_w_per_m_k": 0.255, "along_x_y_and_z_at_300_k_w_per_m_k": [0.261, 0.245, 0.258], "by_temperature_w_per_m_k": {"100 K": 0.216, "150 K": 0.237, "200 K": 0.247, "250 K": 0.252, "300 K": 0.255, "400 K": 0.258, "500 K": 0.259, "600 K": 0.26}}, "run_times": ["r²SCAN+rVV10 relaxation, perturbation theory and Allen–Feldman sums in our DFT code (100 atoms): 678 s on 16 vCPUs (AMD EPYC)."]}